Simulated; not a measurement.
{"formula": "Al2Se3", "space_group": "Cc", "property": "point defect", "of": {"defect": "Si on Al's site", "site": ["Al", "4a", 0, 0.0847, 0]}, "method": {"name": "HSE06 supercell at one k-point, with the atoms held where r²SCAN+rVV10 left them after a search in PBEsol, and corrected for its size", "program": "VASP 6.6.1, with our DFT code for the band gap and the permittivities, and pydefect 0.10.1 for the correction"}, "notes": ["Charges from +1 to −3 were calculated, in a supercell of 50 atoms whose images lie 10.8 Å apart. There, at one mean-value k-point, away from Γ, VASP relaxed 21 defect structures with PBEsol, and then, with r²SCAN+rVV10, the best at each charge that the defect held. A relaxation stops, often at its first step in the second functional, once it is predicted to gain under 4 meV more in the first or 8 meV in the second, and that gain is counted. One that runs out of steps may have up to 50 meV left. The size correction (after Kumagai and Oba) uses a static permittivity of 7.6 to 8.9 by axis. Of two sites it is on the one that is lowest at a charge of +1, by 0.01 eV in PBEsol. Its other charges were started only there, and on another site its levels may differ.", "Only the nearest neighbours are listed, so longer bonds may be left out.", "The remaining notes are on the crystal's structure and ground state.", "A crystal with this formula and space group has been made, but this one began from another, predicted structure, and needn't have the same arrangement of atoms.", "The gap in r²SCAN+rVV10 is typically 20 to 30% too narrow, by our tests."], "caution": "Some of these results are doubtful; see the notes after them.", "structure": {"cell": {"a": 6.68, "b": 11.725, "c": 6.656, "beta": 108.64}, "sites": [["Al", "4a", 0, 0.0847, 0], ["Al", "4a", 0.0314, 0.2525, 0.5026], ["Se", "4a", 0.1352, 0.4152, 0.3644], ["Se", "4a", 0.1457, 0.2542, 0.8877], ["Se", "4a", 0.1586, 0.0792, 0.3837]], "relaxed_in": "r²SCAN+rVV10", "starting_structure": "a calculated one from the Alexandria database"}, "values": {"host_band_gap_eV": 2.97, "stable_charges": [1, -1], "transition_levels": [{"charges": "+1/-1", "above_valence_band_eV": 2.0, "below_conduction_band_eV": 0.96}]}, "ground_state": {"method": "r²SCAN+rVV10", "program": "our DFT code", "energy_above_hull_meV_per_atom": 5, "magnetic_order": "none"}, "notes_on_the_results": {"notes": ["VASP then ran HSE06 on four of the defect's structures and on the perfect cell, with the atoms held. Those are the states that were stable in r²SCAN or might become so, and the hybrid hasn't tested any other charge. The valence-band top is the perfect cell's highest level, moved by r²SCAN's step from its k-point to the true top, and the gap of 3.0 eV is HSE06's by our DFT code.", "As the Fermi level rises through the gap, the defect's charge goes from +1 to −1. (+1/−1) lies 2.00 eV above the valence-band top and 0.96 eV below the conduction-band bottom. It takes more than one electron at once (negative U), and there the charge 0 lies 0.22 eV higher.", "Counting from the valence-band top, the study from r²SCAN+rVV10's energies, in the same gap, has (+1/−1) at 1.96 eV.", "At a charge of +1, it has 4 Se at 2.22 to 2.34 Å, where Al had 4 Se at 2.31 to 2.44 Å. At a charge of −1, it has 3 Se at 2.26 to 2.42 Å and 2 Al at 2.61 to 2.69 Å, where Al had 4 Se at 2.31 to 2.44 Å (of which 1 Se is now 3.77 Å away), and lies 1.4 Å off the site.", "HSE06 often makes so wide a gap too narrow, by a few tenths of an eV or, in the widest, by over 2 eV, so levels may lie further from one edge or both than is given, and one just inside the true gap may be missed.", "The remaining notes are on the crystal's structure and ground state.", "The crystal lies 5 meV per atom above another structure of this formula, one built by analogy with a form of GaCrSe₃, in space group Pnma."], "on_the_method": {"known_error": "Twenty donors' levels were 0.13 eV from measured ones on average, but the eight deeper than 0.1 eV were 0.3 off and the worst 1.2."}}, "run_times": {"this_property": ["Our DFT code, r²SCAN single point, 2 runs (10 atoms): 12 s (36 k-points) and 28 s (180 k-points) on 4 vCPUs (AMD EPYC).", "Our DFT code, r²SCAN single point with band energies (10 atoms, 36 k-points, bands at 97 k-points): 10 s on 16 vCPUs (AMD EPYC).", "Our DFT code, r²SCAN single point with band energies, 2 runs (10 atoms): 12 s (36 k-points, bands at 11 k-points) and 21 s (80 k-points, bands at 4 k-points) on 4 vCPUs.", "Our DFT code, HSE06 single point (10 atoms, 36 k-points): 47 s on 16 vCPUs (Intel Xeon).", "Our DFT code, r²SCAN DFPT Γ-point phonons, permittivity and Born charges with their ground state (10 atoms, 4×4×4 k-mesh, further k-points of its own for the field's response): 72 s on 16 vCPUs (Intel Xeon).", "pydefect, finite-size charge corrections, 25 runs: 2 to 3 s each on 4 vCPUs (AMD EPYC), summing to 58 s.", "Its runs, timed or not, include those on the perfect crystal, and the semilocal search for the defect's structures."]}}